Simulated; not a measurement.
{"formula": "SrP3", "space_group": "C2/m", "property": "electronic permittivity and Born charges", "method": {"name": "HSE06 perturbation theory, with the ions held, on the structure from r²SCAN", "program": "dft", "known_error": "In our tests of HSE06 on 19 crystals without moments, the electronic permittivity was typically 2% from the measured one, and at worst 35% too low."}, "notes": ["The structure's stability wasn't tested in HSE06."], "caution": "Some of these results are doubtful; see the notes after them.", "values": {"electronic_permittivity": null, "refractive_index": null, "principal_refractive_indices": null, "birefringence": null, "reflectance_below_the_gap": null, "electronic_polarisability_Å3_per_formula_unit": null, "electronic_permittivity_tensor": null, "born_charges_e": null}, "structure": {"cell": {"a": 11.533, "b": 7.442, "c": 8.612, "beta": 103.82}, "sites": [["Sr", "4i", 0.0423, 0, 0.2401], ["Sr", "4i", 0.2933, 0, 0.7234], ["P", "4i", 0.3275, 0, 0.3396], ["P", "4i", 0.4154, 0, 0.1338], ["P", "8j", 0.0976, 0.263, 0.5235], ["P", "8j", 0.1513, 0.2476, 0.987]], "relaxed_in": "r²SCAN", "starting_structure": "a calculated one from the Materials Project"}, "ground_state": {"method": "r²SCAN", "program": "dft", "energy_above_hull_meV_per_atom": 0, "magnetic_order": "none"}, "notes_on_the_results": {"notes": ["The numbers that follow are only as calculated, and are too unsure to count as results. The response to a field didn't converge with the k-points of our usual mesh, and no finer one was run.", "Electronic permittivity ε∞, with the ions held: 9.22 along b, and from 7.67 to 8.63 in the plane of a and c, with a mean of 8.51. Well below the gap and above the vibrations, the mean gives a refractive index of 2.917, and the birefringence is 0.268.", "Born charges in e, as means over directions: Sr1 +2.72 (principal values +2.30, +2.72 and +3.14), Sr2 +2.50 (principal values +2.27, +2.29 and +2.95), P1 −0.16 (principal values −0.88, +0.19 and +0.22), P2 +0.41 (principal values −0.52, +0.43 and +1.32), P3 −1.34 (principal values −1.71, −1.50 and −0.80), P4 −1.40 (principal values −1.85, −1.54 and −0.81).", "Where the gap without exact exchange is narrow or closed, as it is here, HSE06's electronic permittivity can be far off.", "The remaining notes are on the crystal's structure and ground state.", "At its size, the gap in r²SCAN is typically 20 to 40% too narrow, by our tests, and can be under half the real one."]}, "run_times": {"this_property": ["HSE06 single point (16 atoms, 24 k-points): 23 s on 16 vCPUs (AMD EPYC).", "HSE06 DFPT permittivity and Born charges with their ground state (16 atoms, 24 k-points): 18 min on 32 vCPUs (AMD EPYC).", "Together these used 9.6 vCPU-hours."]}}